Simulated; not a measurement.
{"material": "amorphous Si₉₀La₁₀ oxide", "nominal_atomic_percent": {"La": 3.39, "O": 66.1, "Si": 30.51}, "how_its_cells_were_made": "The learned potential PET-MAD-S 1.6 cooled 6 melts of about 100 atoms (starting temperature 4100 to 4500 K) at 91 to 99 K/ps, with its pressure corrected to DFT's, to 45% of their starting temperature, and then to 300 K in a few ps. VASP, in r²SCAN+rVV10 without spin, then relaxed each glass's atoms and volume at 0 K. Springs kept the hot anions from pairing. So fast a quench leaves more disorder than a real glass has, and the composition may really crystallise or unmix.", "cell": "Number 2 of 6. One cell's values scatter about the glass's.", "atoms_in_the_cell": {"La": 2, "O": 65, "Si": 31}, "structure": {"method": "A learned potential's quench, last relaxed in r²SCAN+rVV10 by our DFT code.", "cubic_cell_side_angstrom": 11.483, "positions_angstrom": {"La": [[4.06, 7.59, 3.68], [4.3, 3.53, 9.4]], "O": [[2.13, 0.32, 9.34], [3.22, 1.23, 1.08], [0.32, 8.25, 2.53], [6.91, 3.71, 2.27], [5.65, 1.54, 3.16], [2.11, 2.64, 10.71], [2.88, 4.53, 4.25], [5.9, 6.14, 6.79], [9.77, 11.2, 10.64], [3.25, 0.71, 3.98], [6.29, 3.21, 10.19], [3.56, 6.98, 5.77], [4.66, 8.24, 10.78], [1.9, 3.34, 1.97], [6.16, 8.51, 1.84], [10.39, 6.34, 3.88], [11.32, 0.93, 6.51], [2.52, 8.47, 1.14], [6.76, 9.79, 11.14], [1.04, 10.36, 7.49], [6.19, 5.16, 4.3], [8.3, 1.56, 2.9], [1.09, 10.84, 4.89], [0.4, 0.9, 11.36], [1.67, 10.62, 2.44], [7.73, 6.24, 2.17], [6.82, 1.59, 0.82], [4.97, 0.94, 10.66], [8.45, 10.39, 8.63], [7.72, 10.6, 2.0], [1.08, 7.43, 4.86], [3.77, 6.71, 8.39], [1.35, 7.55, 7.62], [3.83, 4.59, 6.87], [4.04, 3.73, 0.32], [6.12, 7.69, 4.62], [5.41, 6.02, 1.85], [5.91, 10.91, 7.89], [10.5, 7.1, 6.4], [0.39, 3.74, 4.25], [5.46, 0.48, 5.58], [3.22, 9.37, 8.37], [10.33, 10.03, 6.2], [9.1, 8.44, 4.55], [10.16, 0.01, 1.8], [4.96, 1.95, 7.91], [6.59, 8.58, 8.79], [0.89, 5.29, 6.38], [8.95, 10.99, 4.26], [3.42, 0.06, 7.06], [6.91, 7.18, 11.18], [1.93, 2.97, 6.18], [1.22, 5.79, 2.74], [10.77, 3.3, 6.8], [9.5, 1.32, 8.38], [3.27, 10.41, 11.15], [8.22, 6.16, 5.54], [5.11, 10.87, 1.41], [0.36, 2.14, 8.9], [2.19, 7.97, 10.14], [4.43, 2.73, 5.12], [3.35, 9.58, 4.15], [7.67, 9.63, 6.36], [7.52, 0.91, 9.95], [0.21, 9.83, 0.45]], "Si": [[0.35, 6.95, 3.47], [2.38, 10.81, 3.91], [1.17, 9.31, 1.65], [2.46, 10.8, 8.09], [2.85, 2.8, 0.74], [6.89, 2.11, 2.32], [1.59, 4.28, 3.25], [6.61, 7.05, 1.29], [8.85, 0.24, 9.42], [4.13, 0.14, 0.33], [6.63, 6.38, 5.34], [0.63, 6.88, 6.35], [8.96, 9.81, 5.37], [4.28, 6.19, 6.91], [6.46, 10.01, 1.24], [8.82, 0.04, 2.74], [0.54, 3.79, 5.89], [7.13, 9.87, 7.88], [4.98, 0.55, 7.15], [6.23, 8.45, 10.36], [10.81, 1.91, 7.67], [10.85, 11.23, 0.35], [3.18, 8.79, 11.15], [6.42, 1.74, 10.75], [1.21, 1.44, 10.07], [2.61, 7.88, 8.57], [3.28, 3.7, 5.62], [6.57, 5.17, 2.73], [0.2, 10.88, 6.22], [9.52, 6.99, 5.11], [4.69, 1.3, 4.43]]}}, "density": {"method": "The volume that VASP's r²SCAN+rVV10 gave after the learned potential's quench.", "known_error": "It was 4% from the measured density (root mean square) in 45 oxide glasses and dense films.", "caution": "Some of these results are doubtful; see the notes after them.", "g_per_cm3": 2.4, "notes_on_the_results": {"caution": ["In this cell, 10% of the volume lies over 2.2 Å from any atom, where another cell of this glass has 2%. Such holes can put the density, the conductivity and the dielectric constants far under a dense film's."]}}, "thermal_conductivity": {"method": "Calculated by the harmonic theory of Allen and Feldman, in r²SCAN+rVV10 without spin, by our plane-wave PAW DFT code. That relaxed the cell's atoms again at its volume, to 0.003 eV/Å, and found its force constants by perturbation theory, at 500 eV and Γ. They were interpolated to 4×4×4 wavevectors, with the long-ranged forces of the Born charges. A mode's diffusivity sums its couplings to the others by the heat flux, and we gave that sum's delta function a Gaussian's standard deviation of 1.5 meV, which is four spacings of the lower half of the modes. The modes have Bose–Einstein statistics, and the structure is frozen at every temperature. Anharmonicity, the long free paths of sound waves, any electrons' heat and a film's interfaces are left out.", "known_error": "It usually reads low, and it failed its check on films. For about 55 bulk oxide glasses at room temperature, it gave a median 0.8 of the measured value, and 0.65 to 1.1 for eight in ten. About a quarter of those were measured as diffusivities, which we multiplied by our own heat capacities. For 19 oxide and nitride films the median was 0.8 too, but that range was 0.5 to 1.6, and it predicted the changes between one laboratory's films no better than assuming none. In–Zn and In–Ga–Zn oxides read 0.45 to 0.75, and no oxide of Hf or Zr could be checked. Other temperatures are nearly unchecked, and the cold values can be much lower still, as Si₃N₄'s was at 100 K.", "at_300_k_w_per_m_k": 0.818, "along_x_y_and_z_at_300_k_w_per_m_k": [0.815, 0.739, 0.9], "by_temperature_w_per_m_k": {"100 K": 0.391, "150 K": 0.552, "200 K": 0.668, "250 K": 0.753, "300 K": 0.818, "400 K": 0.909, "500 K": 0.967, "600 K": 1.01}}, "dielectric_response": {"method": "Perturbation theory in r²SCAN+rVV10 by our DFT code, on a shifted 2×2×2 mesh, with the ions' part from the harmonic modes at Γ. One soft mode can dominate that part in a cell.", "known_error": "These weren't themselves checked against measurements. In 356 oxide cells both constants were a median 2% above those of a method in VASP, whose static constant erred by about 25% against measured oxides. That one was 1.6 to 1.8 times too high for five of nine films with much La or Zr, and only 0.4 to 0.6 of the four highest measured constants, those of Nb₂O₅, SrTa₂O₆, LaLuO₃ and a bismuth borate.", "electronic_dielectric_constant": 2.19, "static_dielectric_constant": 4.32, "mean_born_charges_e": {"La": 3.51, "O": -1.62, "Si": 3.17}}, "run_times": ["r²SCAN+rVV10 relaxation, perturbation theory with a field and Allen–Feldman sums in our DFT code (98 atoms): 776 s on 16 vCPUs (AMD EPYC)."]}